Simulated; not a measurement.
{"formula": "LaIrAsO", "space_group": "P4/nmm", "property": "Bader charges", "method": {"name": "r²SCAN, with Bader's analysis of the density", "program": "our DFT code", "known_error": "In our tests on over 100 crystals, our DFT code's and VASP's mean charges of an element differed by 0.01 e in the median, and by about 0.3 e at most, in perchlorates, where our DFT code's match a calculation with all the electrons."}, "notes": ["A Bader charge is not an oxidation state: in a salt it's usually smaller, and in an alloy it also counts how the atoms share the space.", "Our own script averages the atoms' charges, and gives any maximum of the density on a bond between two like atoms of a non-metal or metalloid to those atoms.", "Electrons between the atoms, as in an electride, count as an atom's unless the density has a maximum there.", "The values leave out spin–orbit coupling."], "values": {"mean_charges_e": {"La": 1.99, "Ir": -0.48, "As": -0.16, "O": -1.35}, "mean_basin_volumes_Å3": {"La": 19.2, "Ir": 20.1, "As": 20.1, "O": 13.2}}, "structure": {"origin_choice": 2, "cell": {"a": 4.086, "c": 8.701}, "sites": [["La", "2c", 0.25, 0.25, 0.3598], ["Ir", "2a", 0.75, 0.25, 0], ["As", "2c", 0.25, 0.25, 0.8415], ["O", "2b", 0.75, 0.25, 0.5]], "relaxed_in": "r²SCAN", "starting_structure": "a calculated one from the Alexandria database"}, "ground_state": {"method": "r²SCAN", "program": "our DFT code", "energy_above_hull_meV_per_atom": 0, "magnetic_order": "none"}, "run_times": {"this_property": ["Our DFT code, r²SCAN single point with Bader charges (8 atoms, 576 k-points): 28 s on 4 vCPUs (AMD EPYC)."]}}